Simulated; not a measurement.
{"formula": "Ba5(BO3)3F", "space_group": "Pnma", "property": "the band gap in LAK, TASK, mTASK or HLE17, semilocal stand-ins for a hybrid", "method": {"name": "a meta-GGA made for gaps, starting from the crystal as relaxed in r²SCAN", "program": "VASP 6.6.1", "settings": {"functional": "LAK"}, "run_in": "LAK", "in_general": "Each meta-GGA is self-consistent on the ground state's structure and magnetic order, without spin–orbit coupling. Against measured gaps, our mean signed errors for s–p semiconductors and for insulators over 4.5 eV were: TASK +0.1 and −0.5 eV, mTASK +0.4 and +0.5, LAK −0.2 and −2.4, HLE17 −0.3 and −1.7, and r²SCAN −0.6 and −2.5. All were low for oxides with empty d shells, and TASK averaged −0.7 in oxides and fluorides. VASP gives the levels, and our own scripts find the band edges. Any check in GPAW calls Libxc through a wrapper of our own for LAK and HLE17, and makes some of its PAW files afresh."}, "values": {"band_gap_in_LAK_in_eV": 4.52, "excess_of_the_least_direct_gap_over_the_band_gap_in_LAK_in_eV": 0}, "structure": {"cell": {"a": 7.634, "b": 14.835, "c": 10.304}, "sites": [["Ba", "4c", 0.2125, 0.25, 0.021], ["Ba", "8d", 0.0258, 0.6103, 0.2525], ["Ba", "8d", 0.2463, 0.1194, 0.3739], ["B", "4c", 0.2212, 0.25, 0.6145], ["B", "8d", 0.1986, 0.0403, 0.0602], ["O", "4c", 0.067, 0.25, 0.5452], ["O", "4c", 0.2194, 0.25, 0.7493], ["O", "4c", 0.3801, 0.25, 0.5507], ["O", "8d", 0.0919, 0.0892, 0.1429], ["O", "8d", 0.2211, 0.0374, 0.6048], ["O", "8d", 0.2252, 0.0681, 0.9332], ["F", "4c", 0.3958, 0.25, 0.2356]], "relaxed_in": "r²SCAN", "starting_structure": "a measured one from the Crystallography Open Database"}, "notes_on_the_results": {"notes": ["Band gap in LAK, by VASP, on the structure that r²SCAN gave: 4.52 eV, direct, at Γ.", "Band gap in r²SCAN itself, by our DFT code in the ground state: 4.63 eV, direct, at Γ."]}, "run_times": {"this_calculation": ["VASP, LAK ground state and band-edge search (72 atoms, 12 k-points): 93 min on 16 vCPUs (AMD EPYC)."]}}